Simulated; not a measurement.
{"property": "core-level binding energies and their shifts (XPS)", "surface": "bare Ge(100), with buckled dimers (p(2×2))", "species": "NMe3 (trimethylamine), adsorbed whole. Its N is bonded to 1 Ge of the surface.", "structure_from": "r²SCAN+rVV10 in our DFT code relaxed it, after a search with a learned potential. It's the lowest structure found in which the adsorbate stays whole, and its reactions, which may lead lower, weren't searched for. In that functional it lies at -1.56 eV from the clean slab and the free adsorbate.", "series": ["Core levels after adsorption of ammonia and the methylamines on bare Ge(100), with buckled dimers (p(2×2)), changing the number of methyl groups"], "slab": "The slab was cut from the bulk crystal, with 7 atomic layers and an H-capped back. The lowest 2 layers and their H are held. Here its cell has 56 Ge, 25 H, 3 C and N in all, on 1.28 nm², which makes 0.78 of the added species per nm². The p(2×2) buckling stands in for the real face's closely related c(4×2).", "definition": "A binding energy is the energy that takes one electron out of that atom's core shell, with the other electrons relaxed and the nuclei held, as in the main line of an X-ray photoelectron spectrum (XPS). It counts from the clean face's vacuum level, with the substrate's own lines held where they are on the clean face, as spectra are aligned in practice. A measured spectrum counts from the sample's Fermi level, and so lies several eV lower, so it's the distances between the lines here, the substrate's included, that compare with one. A shift is this line less the other, so that a positive one is a higher binding energy. Its initial-state part is the change in the depth of the shell's Kohn–Sham level without a hole, and its final-state part is the rest, which is negative where the hole is better screened. Satellites, multiplets and vibrations are left out.", "method": "Plane-wave PAW DFT in VASP 6.6.1, in r²SCAN, HSE06 and PBEsol, all on that one structure, with a cutoff of 450 eV, real-space projectors, Gaussian smearing of 0.05 eV, a shifted 2×2 mesh, and the Coulomb kernel cut off across the vacuum. The PAW files are Ge_d, H, C and N_GW. Each energy is the difference of two self-consistent total energies, with and without the hole (ΔSCF). The hole is spherical and has no spin, and the rest of the core is frozen. The runs have no spin. The electron leaves the slab. Our own classical correction turns the thin slab, with a hole in every cell, into a thick solid with one hole. It treats the hole as a charge in a layered dielectric (after Komsa and Pasquarello, Phys. Rev. Lett. 110, 095505, 2013), whose permittivity is the slab's own answer to a field in r²SCAN. With a hole the bands' fillings are held, with few or no empty bands, so VASP's warnings of too few bands and of their order are expected. The energy is minimised until a step gains under 3 meV, or for at most 16 steps (twice, if those still gain over 30), in PBEsol from the ground state's orbitals, and then in each other functional from the last one's. That aims at the state which grows out of the ground state, though where the hole pulls an empty level down, electrons can drift into it. Ge's 3d shell is in the valence, so a hole in its 3p shell stands in for one in 3d. HSE06 took one point of that mesh, plus r²SCAN's change from there to the whole mesh. Charges are Bader's, from critic2, and count the hole's own. They're only a rough guide to a shift, since a hole makes its atom's basin swell, and the border between two atoms of one element moves easily. So a species' gain of Bader electrons overstates what the hole draws from the slab, most of all where its atom is bonded to the surface. A bond here is a distance within about 0.4 Å of the sum of two covalent radii.", "scale": "The calculation gives only differences, so each functional is made to match one measured line of each element, which no shift depends on: N 1s at 405.52 eV in NH3 gas (as given by Jana and Herbert, 2023); C 1s at 290.84 eV in CH4 gas (as given by Wang and Chong, 2025); Ge 3d5/2 at 36.85 eV in GeH4 gas (our estimate from the unresolved doublet's 36.9 eV in Perry and Jolly, 1973, on a later calibration).", "known_errors": "Our lab check was on bare and ended faces of Si, Ge, diamond and SiC, small organic molecules on Si and Ge, and bare III–V faces. r²SCAN missed 31 measured shifts between two lines of one element in one sample by 0.12 eV on average, or 25% of their mean size (HSE06 by 0.12 eV and PBEsol by 0.14 eV), and by 0.6 at most, and had the right sign in 24 of the 25 of 0.2 eV or more. It missed 6 distances between lines of unlike elements by 0.17 eV on average, or 0.06% (HSE06 by 0.16 eV and PBEsol by 0.24 eV), and by 0.3 at most. In a change of those from one species or surface to another it missed by 0.23 eV, or 25% of the changes' mean size. That met our own marks. On the molecules by which we chose the PAW files, r²SCAN's shifts differed on average from those of all-electron PySCF, whose whole core relaxes, by 0.04 eV for N (1%; 8 molecules; 0.02 eV in the final-state part alone), 0.05 eV for C (1%; 10 molecules; 0.03 eV in the final-state part alone) and 0.04 eV for Ge (1%; 5 molecules; 0.10 eV in the final-state part alone). In tests on a few insulators and semiconductors, a line moved by 0.03 eV on average and 0.16 at most with the holes twice as far apart, at the same coverage (21 holes, in PBEsol); by 0.03 eV on average and 0.10 at most with a thicker slab (9 holes, in PBEsol); by 0.01 eV on average and 0.08 at most with a finer k-mesh (15 holes, in PBEsol); by 0.03 eV on average and 0.13 at most with a cutoff of 600 eV and exact projectors (9 holes, in r²SCAN). No shift of a surface species from a free molecule was checked against measurements, and such a one also has the error of the face's vacuum level. The lines are for this coverage, and include the field of the species in the other cells. In three PBEsol tests outside metals, a quarter of the coverage moved a line by 0.14 to 0.37 eV, or 14 to 27% of the species' change to the vacuum level. A line also depends on its structure: bonds 0.02 Å shorter moved one molecule's Hf 4f by 0.22 eV.", "substrate": {"about": "Its own lines are of a hole on one atom near the clean slab's middle, which is only 4 Å under its outermost atoms, moved by their initial-state shifts to the mean of that element's atoms there.", "binding_energy_eV": {"Ge 3d5/2": {"r²SCAN": 33.8, "HSE06": 33.82, "PBEsol": 33.82}}, "standard_deviation_of_those_atoms'_levels_in_r²SCAN_eV": {"Ge": 0.07}, "electronic_permittivity_in_the_slab's_middle_in_r²SCAN": 16.4, "change_of_the_vacuum_level_from_the_clean_face's_in_r²SCAN_eV": -0.93}, "lines": [{"line": "N 1s", "atom": "N1", "which_is": "N in NMe3, bonded to 3 C, and to Ge of the surface", "atoms_like_it_with_itself": 1, "bond_lengths_ang": {"C": [1.48, 1.48, 1.48], "surface Ge": [2.13]}, "height_over_the_clean_face's_outermost_heavy_atom_ang": 1.4, "binding_energy_eV": {"r²SCAN": 405.61, "HSE06": 405.63, "PBEsol": 405.68}, "shifts": [{"from": "free NMe3's N bonded to 3 C", "eV": {"r²SCAN": 0.86, "HSE06": 0.85, "PBEsol": 0.76}, "initial-state_part_in_r²SCAN_eV": 3.41, "final-state_part_in_r²SCAN_eV": -2.55}], "in_r²SCAN": {"bader_charge_without_and_with_the_hole_e": [-1.17, -1.17], "species'_gain_of_bader_electrons_with_the_hole": 0.29, "correction_for_the_hole's_images_already_included_eV": 2.54}}, {"line": "C 1s", "atom": "C2", "which_is": "C in NMe3, bonded to 3 H and N", "atoms_like_it_with_itself": 3, "bond_lengths_ang": {"H": [1.09, 1.09, 1.09], "N": [1.48]}, "height_over_the_clean_face's_outermost_heavy_atom_ang": 2.2, "binding_energy_eV": {"r²SCAN": 290.96, "HSE06": 290.94, "PBEsol": 290.87}, "shifts": [{"from": "free NMe3's C bonded to 3 H and N", "eV": {"r²SCAN": -0.31, "HSE06": -0.34, "PBEsol": -0.42}, "initial-state_part_in_r²SCAN_eV": 1.69, "final-state_part_in_r²SCAN_eV": -2.0}], "in_r²SCAN": {"bader_charge_without_and_with_the_hole_e": [0.23, -0.8], "species'_gain_of_bader_electrons_with_the_hole": 0.23, "range_of_the_like_atoms'_initial-state_shifts_from_this_one_eV": [-0.01, 0.07], "correction_for_the_hole's_images_already_included_eV": 2.66}}, {"line": "Ge 3d5/2", "atom": "Ge3", "which_is": "surface Ge bonded to 3 Ge, and to N of the species", "atoms_like_it_with_itself": 1, "bond_lengths_ang": {"Ge": [2.48, 2.49, 2.57], "species N": [2.13]}, "height_over_the_clean_face's_outermost_heavy_atom_ang": -0.5, "binding_energy_eV": {"r²SCAN": 34.18, "HSE06": 34.25, "PBEsol": 34.17}, "shifts": [{"from": "the substrate's own line", "eV": {"r²SCAN": 0.38, "HSE06": 0.43, "PBEsol": 0.34}, "initial-state_part_in_r²SCAN_eV": 0.25, "final-state_part_in_r²SCAN_eV": 0.13}], "in_r²SCAN": {"bader_charge_without_and_with_the_hole_e": [0.26, 0.05], "correction_for_the_hole's_images_already_included_eV": 2.24}}], "agreement_of_the_functionals": {"shifts_whose_sign_they_agree_on": 3, "shifts_whose_sign_they_disagree_on": 0, "their_mean_span": "0.10 eV, or 19% of the shifts' mean size"}, "clean_face's_top_atoms'_binding_energies_in_r²SCAN_eV": ["Ge bonded to 3 Ge, 0.0 Å deep: 33.29", "Ge bonded to 4 Ge, 1.6 Å deep: 33.65", "Ge bonded to 3 Ge, 0.8 Å deep: 33.86"], "structure": {"about": "In Å, with z along the outward normal. The atoms with lines are numbered, and the rest of the species and the slab's nearest atoms follow.", "cell_ang": [[11.313, 0.0, 0.0], [0.0, 11.313, 0.0], [0.0, 0.0, 23.0]], "atoms": ["N1 0.00 0.00 0.00", "C2 1.16 0.56 0.73", "Ge3 0.59 -0.58 -1.96", "C -0.50 -1.18 0.74", "C -1.06 1.02 -0.11", "H 1.95 -0.19 0.75", "H 1.52 1.45 0.21", "H 0.86 0.81 1.74", "H -1.38 -1.58 0.23", "H -0.77 -0.88 1.76", "H 0.28 -1.94 0.77", "H -0.68 1.88 -0.66", "H -1.38 1.34 0.89", "H -1.91 0.60 -0.64", "Ge -1.46 -1.49 -3.04", "Ge 1.51 1.47 -3.04", "Ge 2.37 -2.35 -1.42", "Ge -2.48 -3.23 -1.52", "Ge 3.25 2.49 -1.52", "Ge -3.37 3.38 -1.45", "Ge 2.76 0.09 -4.63", "Ge -0.07 -2.74 -4.64", "Ge -4.27 1.65 -3.06", "Ge -1.63 4.28 -3.06"]}, "run_times": ["the ground state of a slab in VASP, in PBEsol and then r²SCAN, with its answer to a field (85 atoms): 1,169 s on 16 vCPUs (AMD EPYC).", "the ground state of a slab in VASP, in PBEsol and then r²SCAN and then HSE06 (85 atoms): 2,204 s on 16 vCPUs (AMD EPYC).", "a core hole of a slab in VASP, in PBEsol and then r²SCAN, 3 runs (85 atoms): 570 to 810 s each on 16 vCPUs (Intel Xeon).", "a core hole of a slab in VASP, in PBEsol and then r²SCAN and then HSE06, 3 runs (85 atoms): 1,094 to 1,661 s each on 16 vCPUs (AMD EPYC, Intel Xeon)."]}